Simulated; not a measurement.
{"formula": "Ag2CdIBr3", "space_group": "P1", "property": "electric field gradients and quadrupole couplings", "method": {"name": "r²SCAN+rVV10", "program": "dft", "known_error": "In our tests on 74 crystals, 83 quadrupole couplings of various elements lay typically 10% from the measured ones, and within 25% four times in five, though small ones can be far off."}, "notes": ["The gradients are for atoms at rest. Vzz is the tensor's principal value of largest size. A coupling is the size of eQVzz/h, for the isotope's tabulated quadrupole moment Q (Stone, IAEA, INDC(NDS)-0833, 2021). A site's number counts its element's sites in the structure's order.", "Spin–orbit coupling is left out, which can move the gradients at and beside I. In our tests it moved some heavy elements' by next to nothing, and Bi's in Bi₂Se₃ by over half.", "The remaining notes are on the crystal's structure and ground state.", "r²SCAN+rVV10 puts Cu's and Ag's filled d levels too high, so such a compound's gap is typically 1 to 2 eV too narrow, and can close.", "With spin–orbit coupling a gap in r²SCAN+rVV10 is usually too narrow, so it needn't be nearer the real one than the gap without."], "caution": "Some of these results are doubtful; see the notes after them.", "structure": {"cell": {"a": 6.114, "b": 6.063, "c": 7.404, "alpha": 114.28, "beta": 114.93, "gamma": 90.18}, "sites": [["Ag", "1a", 0, 0, 0], ["Ag", "1a", 0.2512, 0.7408, 0.4913], ["Cd", "1a", 0.498, 0.5081, 0.9961], ["I", "1a", 0.642, 0.1481, 0.7129], ["Br", "1a", 0.1069, 0.6027, 0.7316], ["Br", "1a", 0.4114, 0.3689, 0.2547], ["Br", "1a", 0.8632, 0.8993, 0.2614]], "relaxed_in": "r²SCAN+rVV10", "starting_structure": "a calculated one from the Open Quantum Materials Database"}, "values": {"sites": {"Ag1": {"Vzz_1e21_V_per_m2": 1.6, "asymmetry": 0.7}, "Ag2": {"Vzz_1e21_V_per_m2": 1.76, "asymmetry": 0.89}, "Cd": {"Vzz_1e21_V_per_m2": -1.25, "asymmetry": 0.69}, "I": {"Vzz_1e21_V_per_m2": 19.5, "asymmetry": 0.8, "isotope": "127I", "quadrupole_coupling_size_MHz": 324, "highest_NQR_line_MHz": 88.6}, "Br1": {"Vzz_1e21_V_per_m2": -15.7, "asymmetry": 0.74, "Vzz_axis": "at 81° to its shortest bond (to Cd)", "isotope": "79Br", "quadrupole_coupling_size_MHz": 117, "highest_NQR_line_MHz": 63.7}, "Br2": {"Vzz_1e21_V_per_m2": 15.6, "asymmetry": 0.81, "Vzz_axis": "towards a neighbouring Cd", "isotope": "79Br", "quadrupole_coupling_size_MHz": 116, "highest_NQR_line_MHz": 64.1}, "Br3": {"Vzz_1e21_V_per_m2": -13.9, "asymmetry": 0.95, "Vzz_axis": "at 77° to its shortest bond (to Cd)", "isotope": "79Br", "quadrupole_coupling_size_MHz": 104, "highest_NQR_line_MHz": 59.2}}}, "ground_state": {"method": "r²SCAN+rVV10", "program": "dft", "energy_above_hull_meV_per_atom": 73, "magnetic_order": "none"}, "notes_on_the_results": {"notes": ["By Löwdin's projections, Br1's p orbital along the axis of Vzz holds 1.93 electrons, and the two across it 1.83 each on average; Br2's p orbital along the axis of Vzz holds 1.80 electrons, and the two across it 1.89 each on average; Br3's p orbital along the axis of Vzz holds 1.92 electrons, and the two across it 1.83 each on average. These counts move charge from anions to cations, so they compare only between sites with like neighbours, and to about 0.03 electron. In our tests an imbalance of under 0.2 electron followed the gradient poorly.", "Where the asymmetry is near 1, Vzz's sign and axis say little."]}, "run_times": {"this_property": ["r²SCAN+rVV10 single point with electric field gradients (7 atoms, 180 k-points): 16 s on 16 vCPUs (Intel Xeon).", "r²SCAN+rVV10 single point (7 atoms, 180 k-points): 18 s on 16 vCPUs (Intel Xeon).", "Together these used 9.1 vCPU-minutes."]}}